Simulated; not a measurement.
{"formula": "Y2Co3IrP4", "space_group": "P-4m2", "property": "magnetic moments under pressure", "method": {"name": "r²SCAN, from cells of slightly less and more volume with the shape and atoms relaxed, at 0 K", "program": "dft", "known_error": "In our tests of r²SCAN on three strongly magnetic metals, the net moment's fall with pressure was within 12% of the measured one in two of them, but three times too small in YFe₂, and in 29 crystals whose d ln m/d ln V was 1 or more, another meta-GGA found no magnetic order in half, and typically differed by a factor of two in the rest."}, "notes": ["The values leave out spin–orbit coupling.", "The remaining notes are on the crystal's structure and ground state.", "r²SCAN puts the magnetic metals Cr, Fe and Co too low in energy beside many of their compounds, so one that has been made can seem unstable, most of all where that element is among its competing phases."], "caution": "The crystal's structure or ground state is in some doubt; see the notes after the results.", "values": {"log_moment_slope_with_log_volume": 11.9, "hydrostatic_bulk_modulus_GPa": 170}, "structure": {"cell": {"a": 3.936, "c": 9.151}, "sites": [["Y", "2g", 0, 0.5, 0.2622], ["Co", "1a", 0, 0, 0], ["Co", "2g", 0, 0.5, 0.61], ["Ir", "1b", 0.5, 0.5, 0], ["P", "1c", 0.5, 0.5, 0.5], ["P", "1d", 0, 0, 0.5], ["P", "2g", 0, 0.5, 0.8537]], "relaxed_in": "r²SCAN", "starting_structure": "a calculated one from the Alexandria database"}, "ground_state": {"method": "r²SCAN", "program": "dft", "energy_above_hull_meV_per_atom": 37, "magnetic_order": "antiferromagnetic"}, "notes_on_the_results": {"notes": ["With 2% less and more volume (steps of 0.02 in ln V), and the shape and atoms relaxed, in the same magnetic order, the pressure changes by +3.56 and −3.24 GPa, which is a bulk modulus of 170 GPa. Each 1% of volume changes a by 0.38% and c by 0.25%.", "The integral of the spin density's size, which is 0.09 μB per atom, changes by −26.18% when squeezed and by +21.28% when stretched, so d ln m/d ln V is 11.86.", "The remaining notes are on the crystal's structure and ground state.", "DFT often gives a metal weak moments that the real one lacks, so this one's may not be real."]}, "run_times": {"this_property": ["r²SCAN relaxation in a fixed cell, 7 runs (20 atoms, 320 k-points, spin-polarised): from 1.9 min (3 steps) to 2.5 min (4 steps) on 16 vCPUs (AMD EPYC), summing to 15 min."]}}